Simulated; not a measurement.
{"formula": "Ca2FeNb2O8", "space_group": "C2/c", "property": "electric field gradients and quadrupole couplings", "method": {"name": "r²SCAN+U (U = 2.5 eV on Fe)", "program": "dft", "known_error": "In our tests on 74 crystals, none a known magnet or with a U, 83 quadrupole couplings lay typically 10% from the measured ones, but small ones can be far off, and in four salts with nearly degenerate d orbitals Fe's Mössbauer splittings were mostly 1.6 to 3 times too large."}, "notes": ["The gradients are for atoms at rest. Vzz is the tensor's principal value of largest size. A coupling is the size of eQVzz/h, for the isotope's tabulated quadrupole moment Q (Stone, IAEA, INDC(NDS)-0833, 2021). A site's number counts its element's sites in the structure's order.", "The gradients are those of the magnetic state, whose order, uneven filling of the orbitals or slight distortion can give a site a gradient or an asymmetry that the structure's symmetry forbids. Where it makes a site's atoms differ, the largest is given. An NQR line leaves out the hyperfine field of that order, which would split it.", "The remaining notes are on the crystal's structure and ground state.", "In our tests on oxides, the gap in r²SCAN with a U missed measured ones by 0.5 eV on average, and was about as often too wide as too narrow.", "r²SCAN+U can choose the wrong magnetic order, or give one to a crystal that really has none."], "caution": "Some of these results are doubtful; see the notes after them.", "values": {"sites": {"Ca": {"Vzz_1e21_V_per_m2": 4.05, "asymmetry": 0.86, "isotope": "43Ca", "quadrupole_coupling_size_MHz": 4.0, "highest_NQR_line_MHz": 0.79}, "Fe": {"Vzz_1e21_V_per_m2": 13.5, "asymmetry": 0.15}, "Nb": {"Vzz_1e21_V_per_m2": 4.02, "asymmetry": 0.19, "Vzz_axis": "at 23° to its shortest bond (to O)", "isotope": "93Nb", "quadrupole_coupling_size_MHz": 31.1, "highest_NQR_line_MHz": 5.17}, "O1": {"Vzz_1e21_V_per_m2": -2.21, "asymmetry": 0.48, "isotope": "17O", "quadrupole_coupling_size_MHz": 1.37, "highest_NQR_line_MHz": 0.394}, "O2": {"Vzz_1e21_V_per_m2": 2.27, "asymmetry": 0.55, "isotope": "17O", "quadrupole_coupling_size_MHz": 1.4, "highest_NQR_line_MHz": 0.4}, "O3": {"Vzz_1e21_V_per_m2": -2.85, "asymmetry": 0.58, "isotope": "17O", "quadrupole_coupling_size_MHz": 1.76, "highest_NQR_line_MHz": 0.5}, "O4": {"Vzz_1e21_V_per_m2": 1.56, "asymmetry": 0.77, "isotope": "17O", "quadrupole_coupling_size_MHz": 0.964, "highest_NQR_line_MHz": 0.265}}}, "structure": {"cell": {"a": 18.822, "b": 6.332, "c": 5.418, "beta": 91.99}, "sites": [["Ca", "8f", 0.2084, 0.1817, 0.2434], ["Fe", "4e", 0, 0.1428, 0.25], ["Nb", "8f", 0.1121, 0.3489, 0.751], ["O", "8f", 0.057, 0.1509, 0.5763], ["O", "8f", 0.0712, 0.377, 0.083], ["O", "8f", 0.1839, 0.4419, 0.504], ["O", "8f", 0.184, 0.1501, 0.8394]], "relaxed_in": "r²SCAN+U (U = 2.5 eV on Fe)", "starting_structure": "a calculated one from the Materials Project"}, "ground_state": {"method": "r²SCAN+U", "program": "dft", "energy_above_hull_meV_per_atom": 89, "magnetic_order": "ferromagnetic", "kind_of_order_is_decided_in_this_method": false}, "notes_on_the_results": {"notes": ["By Löwdin's projections, Nb's d orbitals hold 3.05 electrons, and dxy + dx²−y² − (dxz + dyz)/2 − dz² is −0.03, with z along the axis of Vzz. These counts move charge from anions to cations, so they compare only between sites with like neighbours, and to about 0.03 electron. A positive imbalance makes Vzz more positive, but uneven p orbitals, which aren't counted, often outweigh it.", "Where the asymmetry is near 1, Vzz's sign and axis say little.", "The remaining notes are on the crystal's structure and ground state.", "The lowest calculated mixture of competing phases rests on the fitted energy of Fe, with which that metal's compounds are usually off by 0.1 eV for each of its atoms, and seldom by over 0.3. Alloys and other metal-rich compounds of Fe are left out in r²SCAN+U, and one of them might lower the mixture.", "The magnetic order is undecided, since the lowest states are too close to rank with confidence.", "The gap depends on the order: in r²SCAN+U and on the same k-points, another state, with opposed spins and no net moment, has a gap that is 0.08 eV wider.", "The electrons with a U may settle in several states, and this is the lowest that a search found in this cell."]}, "run_times": {"this_property": ["r²SCAN+U single point with electric field gradients (26 atoms, 120 k-points, spin-polarised): 39 s on 16 vCPUs (AMD EPYC).", "r²SCAN+U single point (26 atoms, 120 k-points, spin-polarised): 42 s on 16 vCPUs (AMD EPYC).", "Together these used 22 vCPU-minutes."]}}